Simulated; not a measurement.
{"formula": "VNi4Ir", "space_group": "Cmcm", "property": "magnetic ground state among collinear orders", "method": {"name": "r²SCAN", "program": "dft", "known_error": "On metals of V to Ni other than oxides and halides in our tests, it told rightly whether a magnet has a net moment or is an antiferromagnet in 82 of 96, made strong magnets' net moments 14% too large on average, and gave moments to 13 of 22 that have no magnetic order. Its competing phases and elements may have used any of our builds. Put on one zero, their energies agreed within 0.13 meV per atom in nine of ten, but about one magnetic run in fifty ended in another state."}, "notes": ["The moments are spins alone, and a site's is that within a sphere whose radius is about 0.4 of its atom's shortest bond.", "A label such as Ni1 counts that element's sites, in the structure's order.", "The values with spin–orbit coupling rest on a further run, with no atom moved and the spins started along c. All the others leave it out.", "The polarisation is averaged over about 0.1 eV.", "Moments that are too large can reverse the polarisation's sign, as they do in iron.", "In our tests r²SCAN made most magnetic metals' net moments too large, a few by over half. A weak moment can be several times too large, and even a large one may not be real."], "caution": "Some of these results are doubtful; see the notes after them.", "structure": {"cell": {"a": 4.915, "b": 13.95, "c": 4.008}, "sites": [["V", "4c", 0, 0.1236, 0.25], ["Ni", "8g", 0.2487, 0.4586, 0.25], ["Ni", "8g", 0.2498, 0.2923, 0.25], ["Ir", "4c", 0, 0.6255, 0.25]], "relaxed_in": "r²SCAN", "starting_structure": "a calculated one from the Alexandria database"}, "values": {"magnetic_order": "ferrimagnetic", "kind_of_order_is_decided_in_this_method": false, "net_moment_μB_per_formula_unit": 0.84, "magnetisation_T": 0.14, "site_moments_μB": {"V": -0.44, "Ni1": 0.28, "Ni2": 0.34, "Ir": 0.24}, "spin_polarisation_at_fermi_level_percent": 7, "with_spin_orbit": {"sizes_of_spin_moments_μB": {"V": 0.41, "Ni": 0.29, "Ir": 0.21}, "net_spin_moment_μB_per_formula_unit": 0.78}, "without_it_on_the_same_k_points": {"sizes_of_spin_moments_μB": {"V": 0.45, "Ni": 0.31, "Ir": 0.24}, "net_spin_moment_μB_per_formula_unit": 0.84}, "list_of_orders": [{"order": "the ground state's order (spins opposed in all of the Ir–V pairs at 2.46 Å, all of the Ni1–V pairs at 2.62 Å and all of the Ni2–V pairs at 2.63 Å)", "energy_meV_per_magnetic_atom": 0}, {"order": "spins opposed in all of the Ni1–V pairs at 2.62 Å (0.3 μB on V, 0.2 μB on only half of the Ni and 0.1 μB on Ir)", "energy_meV_per_magnetic_atom": 3.9}, {"order": "spins opposed in all of the Ni2–V pairs at 2.63 Å (0.2 μB on V, 0.2 μB on only half of the Ni and 0.1 μB on Ir)", "energy_meV_per_magnetic_atom": 4.1}]}, "ground_state": {"method": "r²SCAN", "program": "dft", "energy_above_hull_meV_per_atom": 73}, "notes_on_the_results": {"notes": ["By their coarse meshes of k-points, the list's energies can be several meV off.", "The magnetic order is undecided, since the lowest states are too close to rank with confidence. One of them has opposed spins and no net moment, and the values are for another. Spins are parallel out to 2.32 Å, and opposed in all of the Ir–V pairs at 2.46 Å and in none of the Ni2–Ni2 pairs at 2.46 Å. DFT often gives a metal weak moments that the real one lacks, so this one's may not be real.", "This is the lowest state found from 53 collinear starts. The list's distances and energies, per V or Ni or Ir atom, are from rougher runs with fewer k-points, on the structure relaxed from parallel spins. Some spins of a parallel start turned over by themselves, so there is no relaxed parallel state to compare with. The list leaves out the state without moments, which lies at +5.0."]}}